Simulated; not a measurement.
{"formula": "Sc2Mg3", "space_group": "R-3m", "property": "magnetic ground state among collinear orders", "method": {"name": "r²SCAN", "program": "dft", "known_error": "On metals with no moment on V to Ni or in an f shell in our tests, it told rightly whether a magnet has a net moment or is an antiferromagnet in 4 of 7, gave moments to 7 of 18 that have no magnetic order, and made weak magnets' moments several times too large. Its competing phases and elements may have used any of our builds. Put on one zero, their energies agreed within 0.13 meV per atom in nine of ten, but about one magnetic run in fifty ended in another state."}, "notes": ["The moments are spins alone, and a site's is that within a sphere whose radius is about 0.4 of its atom's shortest bond."], "caution": "Some of these results are doubtful; see the notes after them.", "values": {"magnetic_order": "ferromagnetic", "kind_of_order_is_decided_in_this_method": false, "net_moment_μB_per_formula_unit": 0.85, "magnetisation_T": 0.083, "site_moments_μB": {"Sc": 0.27}, "spin_polarisation_at_fermi_level_percent": -5, "list_of_orders": [{"order": "parallel spins", "energy_meV_per_magnetic_atom": 0}, {"order": "spins opposed in none of the Sc–Sc pairs at 5.55 Å and all at 7.87 Å", "energy_meV_per_magnetic_atom": 2.6}, {"order": "spins opposed in all of the Sc–Sc pairs at 5.55 Å and none at 7.87 Å", "energy_meV_per_magnetic_atom": 5.6}, {"order": "no moments", "energy_meV_per_magnetic_atom": 6.3}]}, "structure": {"cell": {"a": 3.239, "c": 39.29}, "sites": [["Sc", "6c", 0, 0, 0.3998], ["Mg", "3a", 0, 0, 0], ["Mg", "6c", 0, 0, 0.1998]], "relaxed_in": "r²SCAN", "starting_structure": "a calculated one from the Alexandria database"}, "ground_state": {"method": "r²SCAN", "program": "dft", "energy_above_hull_meV_per_atom": 67}, "notes_on_the_results": {"notes": ["By their coarse meshes of k-points, the list's energies can be several meV off.", "The polarisation is averaged over about 0.1 eV, and is negative since it favours the minority spin.", "Another structure of this formula, one built by analogy with a form of YSc₄Mg₅, in space group P4/mmm, lies 65 meV per atom below the crystal.", "The magnetic order is undecided, since the lowest states are too close to rank with confidence. One of them has opposed spins and no net moment, and the values are for another. DFT often gives a metal weak moments that the real one lacks, so this one's may not be real.", "This is the lowest state found from nine collinear starts. The list's distances and energies, per Sc, are from rougher runs with fewer k-points, on the structure relaxed from parallel spins. With the full k-points, and relaxed only where that promised a gain, the best other state lies 2.9 meV per Sc higher."]}}